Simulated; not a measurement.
{"formula": "Sr2Mg5Ag4", "space_group": "Immm", "property": "Bader charges", "method": {"name": "r²SCAN, with Bader's analysis of the density", "program": "our DFT code", "known_error": "In our tests on over 100 crystals, our DFT code's and VASP's mean charges of an element differed by 0.01 e in the median, and by about 0.3 e at most, in perchlorates, where our DFT code's match a calculation with all the electrons."}, "notes": ["Sites are numbered by element in the order of the structure's list, and are given only where an element's atoms differ by 0.05 e or more.", "A Bader charge is not an oxidation state: in a salt it's usually smaller, and in an alloy it also counts how the atoms share the space.", "Our own script averages the atoms' charges, and gives any maximum of the density on a bond between two like atoms of a non-metal or metalloid to those atoms.", "Electrons between the atoms, as in an electride, count as an atom's unless the density has a maximum there."], "values": {"mean_charges_e": {"Sr": 1.29, "Mg": 0.94, "Ag": -1.82}, "charges_of_unlike_sites_e": {"Mg1": 1.1, "Mg2": 0.91}, "mean_basin_volumes_Å3": {"Sr": 20.8, "Mg": 14.7, "Ag": 37.8}}, "structure": {"cell": {"a": 6.021, "b": 9.182, "c": 9.644}, "sites": [["Sr", "4i", 0, 0, 0.213], ["Mg", "2b", 0, 0.5, 0.5], ["Mg", "8n", 0.2486, 0.3075, 0], ["Ag", "8l", 0, 0.3385, 0.257]], "relaxed_in": "r²SCAN", "starting_structure": "a calculated one from the Alexandria database"}, "ground_state": {"method": "r²SCAN", "program": "our DFT code", "energy_above_hull_meV_per_atom": 74, "magnetic_order": "none"}, "run_times": {"this_property": ["Our DFT code, r²SCAN single point with Bader charges (11 atoms, 360 k-points): 55 s on 4 vCPUs (Intel Xeon)."]}}